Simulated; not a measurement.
{"formula": "GaAl7N8", "space_group": "Cm", "property": "point defect", "of": {"defect": "Ga on Al's site", "site": ["Al", "2a", 0.0854, 0, 0.6667]}, "method": {"name": "DD-RSH-CAM supercell at one k-point, with the atoms relaxed from where r²SCAN left them after a search in PBEsol, and corrected for its size, with r²SCAN's changes of energy in a larger supercell of 128 atoms", "program": "VASP 6.6.1, with our DFT code for the band gap and the permittivities, and pydefect 0.10.1 for the correction", "known_error": "This sort of defect wasn't checked systematically, but donors' levels deeper than 0.1 eV were 0.4 eV from measured ones on average, and anion vacancies' 0.2 eV; those tests had no larger supercell and no relaxation in the hybrid."}, "notes": ["An electron that might trap itself beside it wasn't sought. Only the nearest neighbours are listed, so longer bonds may be left out. An element's sites are numbered in the order in which the structure lists them.", "The remaining notes are on the crystal's structure and ground state.", "The gap in r²SCAN is typically 20 to 30% too narrow, by our tests."], "structure": {"cell": {"a": 10.018, "b": 6.231, "c": 7.364, "beta": 132.88}, "sites": [["Ga", "2a", 0, 0, 0], ["Al", "2a", 0.0854, 0, 0.6667], ["Al", "2a", 0.5012, 0, 0.0005], ["Al", "2a", 0.5827, 0, 0.666], ["Al", "4b", 0.2511, 0.2502, 0.5007], ["Al", "4b", 0.3348, 0.2494, 0.1681], ["N", "2a", 0.3109, 0, 0.0007], ["N", "2a", 0.3929, 0, 0.6667], ["N", "2a", 0.8053, 0, 1], ["N", "2a", 0.8928, 0, 0.6602], ["N", "4b", 0.0613, 0.2506, 0.5007], ["N", "4b", 0.1471, 0.2547, 0.1709]], "relaxed_in": "r²SCAN", "starting_structure": "an ordered model of a disordered alloy, made by putting other elements into a structure from the Materials Project or the Crystallography Open Database and relaxing it with the learned potential PET-OMat"}, "values": {"host_band_gap_eV": 6.05, "stable_charges": [0], "transition_levels": []}, "ground_state": {"method": "r²SCAN", "program": "our DFT code", "energy_above_hull_meV_per_atom": 3, "magnetic_order": "none"}, "notes_on_the_results": {"notes": ["Charges from +2 to −4 were calculated, in a supercell of 64 atoms whose images lie 9.6 Å apart. There, at one mean-value k-point, away from Γ, VASP relaxed 107 defect structures with PBEsol, and then, with r²SCAN, the best at each charge that the defect held. A relaxation stops, often at its first step in the second functional, once it is predicted to gain under 4 meV more in the first or 8 meV in the second, and that gain is counted. One that runs out of steps may have up to 50 meV left. The size correction (after Kumagai and Oba) uses a static permittivity of 7.9 to 9.2 by axis. Each of three sites of Al had its own search through the charges. The numbers here are for the site Al1, on which the defect costs least in r²SCAN, to within 0.1 eV, in mid-gap. Of the five sites that Al has, only three were calculated.", "VASP then relaxed the perfect cell and five of the defect's structures in DD-RSH-CAM, on the same lattice. The perfect cell's atoms moved by up to 0.01 Å, which gained 0.01 eV, and the defect's structures were given the same moves beforehand. The valence-band top is the perfect cell's highest level, moved by r²SCAN's step from its k-point to the true top, and the gap of 6.1 eV is DD-RSH-CAM's by our DFT code. DD-RSH-CAM's share of exact exchange falls from 100% at short range to 23% at long range, which is the inverse of the crystal's electronic permittivity, and is half way between at 0.3 Å.", "With r²SCAN, VASP also relaxed the states that are stable or nearly so in a larger supercell, of 128 atoms whose images lie 11.8 Å apart, and corrected them likewise. That changed their energies by −0.01 eV at 0. DD-RSH-CAM wasn't run in that cell, and its energies at those charges are given the same changes.", "The defect is neutral at every Fermi level, with no level found in the gap. No positive state was found to be stable in the gap. No negative state was found to be stable in the gap (though the crossing (0/−2) lies only 0.45 eV inside the conduction band).", "Counting from the valence-band top, the study from r²SCAN's energies, in HSE06's gap of 5.2 eV, has no level in the gap.", "At a charge of 0, it has 4 N at 1.95 Å, where Al had 4 N at 1.90 Å.", "The defect's own relaxation in DD-RSH-CAM gained 0.03 eV at +2, 0.01 eV at 0, 0.02 eV at −2, 0.04 eV at −3 and 0.05 eV at −4.", "The levels on the other sites are only for information, and are from r²SCAN's energies in the first supercell, counted from HSE06's valence-band top. On Al5 it costs 0.01 eV more in mid-gap, and has no level in the gap. On Al4 it costs 0.03 eV more in mid-gap, and has no level in the gap."]}, "run_times": {"this_property": ["Our DFT code, r²SCAN DFPT permittivity and Born charges with their ground state (16 atoms, 63 k-points, 63-point k-mesh for the density and further k-points of its own for the field's response): 26 s on 4 vCPUs (Intel Xeon 6975P-C).", "Our DFT code, RPA@r²SCAN dielectric matrix at one q-point with its ground state (16 atoms, 4 k-points, 703 empty bands, 150 eV screening cutoff): 12 s on 16 vCPUs (AMD EPYC).", "Our DFT code, DD-RSH-CAM single point (16 atoms, 32 k-points): 19 s on 16 vCPUs (AMD EPYC 9R45).", "Our DFT code, r²SCAN single point (16 atoms, 63 k-points): 11 s on 4 vCPUs (Intel Xeon Platinum 8259CL).", "Our DFT code, HSE06 single point (16 atoms, 32 k-points): 27 s on 16 vCPUs (Intel Xeon).", "Our DFT code, r²SCAN single point with band energies (16 atoms, 108 k-points, bands at 4 k-points): 22 s on 4 vCPUs (Intel Xeon Platinum 8259CL).", "Our DFT code, r²SCAN DFPT Γ-point phonons, permittivity and Born charges with their ground state (16 atoms, 63 k-points, 63-point k-mesh for the density and further k-points of its own for the field's response): 81 s on 4 vCPUs (Intel Xeon 6975P-C).", "pydefect, finite-size charge corrections, 120 runs: 1 to 4 s each on 4 vCPUs, summing to 3.9 min.", "Its runs, timed or not, include those on the perfect crystal, and the semilocal search for the defect's structures."]}}